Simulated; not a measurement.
{"material": "amorphous Si₆₁Sr₁₆Al₁₃Ca₁₀ oxide", "family": "silicate glasses and oxynitrides", "design": {"base": "Si", "second": "Al", "second_percent": 13, "third": "Sr", "third_percent": 16, "fourth": "Ca", "fourth_percent": 10, "nitrogen": 0}, "nominal_atomic_percent": {"Al": 4.86, "Ca": 3.74, "O": 62.62, "Si": 22.8, "Sr": 5.98}, "method": "One cell of this glass, which learned potentials quenched from the melt and DFT then relaxed. One cell's values scatter about the glass's. Springs kept the hot anions from pairing. So fast a quench leaves more disorder than a real glass has, and the composition may really crystallise or unmix. VASP then calculated the cells in r²SCAN+rVV10 at one k-point, without spin. A cell counts as relaxed if no force is over 0.15 eV/Å. A learned potential proposes how the ions follow a strain or a field, and directions in which it slides are pinned. That can leave one cell's modulus a fifth too high. The moduli are Voigt's averages, an upper bound. Neighbours are counted within 1.32 times the cation's usual distance to its three nearest anions, and their means are over the cations. The mean bond length averages each kind of bond's median. The formation energy is from the elements' crystals and molecules, whose runs had their own cutoff and k-meshes, with no correction. The electrons' responses are plain r²SCAN's. The spectrum is of independent electrons on a finer mesh, with the empty bands raised by HSE06's shift. Tauc's line is fitted where α is 30,000 to 200,000 per cm, and no gap is given where it ends well below the cells' lowest transitions. The index is at 633 nm, from ε∞ in a finite field, with that spectrum's dispersion.", "check_against_measurements": {"summary": "Against measurements on dense films and bulk glasses of oxides and oxynitrides, this method's mean error, and its root-mean-square error in a change, were: density 1% low and 5% (45 cases); Young's modulus 18% low and 21% (29 cases); index 1% high and 3% (34 cases); dielectric constant κ 3% low and 37% (76 cases); Tauc gap 13% low and 23% (31 cases, and 1 with no value). Over amorphous materials of all sorts, they were 1% high and 2% for 50 bond lengths, and 1% high and 13% for 53 coordination numbers. No formation energy or thermal conductivity was compared.", "properties": {"density": {"bar": "met", "least_change_taken_as_resolved": "12%"}, "Young's modulus": {"bar": "missed, with an error in a change of 21% (23% among films), against a bar of 11% and 64% for predicting no change", "least_change_taken_as_resolved": "26%"}, "refractive index": {"bar": "missed, with an error in a change of 4.1% among films, against a bar of 3.5% and 19% for predicting no change", "least_change_taken_as_resolved": "7%"}, "dielectric constant κ": {"bar": "missed, with an error in a change of 37% (45% among films), against a bar of 15% and 90% for predicting no change", "least_change_taken_as_resolved": "57%"}, "Tauc gap": {"bar": "missed, with an error in a change of 23%, against a bar of 9% and 39% for predicting no change", "least_change_taken_as_resolved": "26%"}, "mean bond length": {"bar": "missed, with an error in a change of 2.7% among films, against a bar of 2% and 22% for predicting no change", "least_change_taken_as_resolved": "4%"}, "mean coordination number": {"bar": "missed, with an error in a change of 13% (15% among films), against a bar of 10% and 69% for predicting no change", "least_change_taken_as_resolved": "17%"}}}, "atoms_in_the_cell": {"Al": 4, "Ca": 4, "O": 62, "Si": 23, "Sr": 6}, "density_g_per_cm3": 2.84, "youngs_modulus_gpa": 59.858, "mean_coordination": 4.541, "mean_bond_length_angstrom": 1.942, "formation_energy_ev_per_atom": -3.111, "static_dielectric_constant": 6.55, "refractive_index": 1.569, "tauc_gap_ev": 6.367, "bulk_modulus_gpa": 40.863, "shear_modulus_gpa": 23.832, "electronic_dielectric_constant": 2.427, "hse06_gap_between_levels_at_gamma_ev": 5.418, "failures": [], "structure_from_the_learned_potential": {"cubic_cell_side_angstrom": 11.25, "positions_angstrom": {"Al": [[3.733, 5.007, 6.497], [7.723, 1.201, 5.656], [6.504, 4.701, 5.109], [1.804, 2.857, 10.928]], "Ca": [[3.755, 4.013, 3.56], [7.614, 7.582, 0.682], [9.532, 3.768, 4.853], [8.355, 7.431, 3.932]], "O": [[7.84, 5.034, 6.195], [0.243, 3.562, 6.767], [6.402, 0.784, 4.292], [5.263, 4.777, 9.367], [5.718, 11.148, 8.415], [1.0, 7.742, 9.396], [8.466, 10.173, 0.036], [7.943, 9.615, 8.836], [0.609, 1.275, 8.067], [8.668, 6.201, 2.094], [3.136, 4.357, 7.982], [7.678, 10.995, 6.612], [4.313, 6.682, 6.559], [6.173, 2.062, 1.986], [5.009, 1.343, 6.34], [8.456, 9.058, 2.418], [0.633, 7.216, 6.389], [0.869, 2.889, 1.2], [1.897, 10.084, 10.103], [7.674, 5.734, 8.741], [10.368, 4.249, 2.586], [1.848, 4.95, 2.53], [9.888, 4.675, 0.056], [8.085, 0.935, 8.993], [1.703, 10.849, 1.412], [2.352, 4.581, 5.427], [2.058, 1.879, 6.013], [5.857, 10.61, 2.112], [10.128, 6.06, 4.822], [8.168, 0.487, 2.165], [10.568, 9.875, 9.674], [6.194, 6.364, 4.554], [9.64, 8.508, 5.444], [2.469, 1.281, 10.787], [8.09, 3.645, 1.5], [0.48, 9.192, 3.2], [9.464, 6.718, 7.347], [0.664, 3.349, 9.611], [2.791, 8.374, 4.961], [3.917, 9.042, 2.717], [7.257, 3.679, 3.911], [5.456, 4.552, 2.18], [6.863, 7.411, 6.819], [5.434, 8.22, 0.789], [4.048, 1.96, 3.809], [0.404, 8.737, 0.57], [3.206, 3.892, 10.604], [4.956, 4.184, 5.596], [9.698, 2.894, 8.497], [7.515, 2.478, 6.919], [4.569, 2.274, 8.813], [9.236, 1.509, 4.932], [5.365, 8.724, 5.061], [3.136, 0.27, 7.817], [3.956, 10.791, 4.745], [1.131, 10.576, 6.415], [4.013, 10.431, 0.343], [7.451, 3.33, 9.604], [6.825, 5.58, 11.179], [10.413, 10.853, 1.652], [0.719, 3.11, 4.084], [9.126, 7.782, 10.321]], "Si": [[0.646, 9.045, 10.221], [7.333, 10.943, 8.169], [4.707, 0.955, 4.792], [9.243, 4.861, 1.498], [4.611, 0.958, 7.865], [0.708, 3.823, 2.531], [9.062, 9.328, 9.982], [6.697, 3.563, 2.366], [1.391, 3.291, 5.584], [6.619, 0.662, 2.615], [4.001, 3.756, 9.181], [0.485, 9.848, 1.777], [3.953, 9.224, 4.344], [8.118, 2.45, 8.389], [1.725, 0.63, 7.048], [4.811, 9.539, 1.441], [0.056, 2.77, 8.228], [8.858, 10.349, 1.614], [2.541, 11.027, 0.029], [10.346, 7.175, 6.002], [5.602, 7.292, 5.764], [6.839, 4.847, 9.789], [7.915, 6.252, 7.248]], "Sr": [[10.526, 10.615, 4.872], [9.596, 2.199, 0.069], [10.578, 6.03, 9.464], [1.189, 7.0, 3.925], [2.278, 8.567, 7.319], [4.503, 5.922, 0.483]]}}, "structure_relaxed_by_dft": {"cubic_cell_side_angstrom": 11.245, "positions_angstrom": {"Al": [[3.722, 5.01, 6.497], [7.713, 1.213, 5.642], [6.501, 4.695, 5.114], [1.807, 2.865, 10.928]], "Ca": [[3.746, 4.039, 3.56], [7.624, 7.567, 0.687], [9.527, 3.769, 4.846], [8.361, 7.435, 3.939]], "O": [[7.84, 5.032, 6.194], [0.245, 3.556, 6.763], [6.398, 0.801, 4.282], [5.274, 4.765, 9.351], [5.722, 11.137, 8.405], [0.995, 7.735, 9.392], [8.436, 10.141, 0.026], [7.944, 9.595, 8.81], [0.612, 1.271, 8.069], [8.674, 6.205, 2.106], [3.131, 4.351, 7.982], [7.675, 10.997, 6.59], [4.309, 6.682, 6.555], [6.161, 2.068, 1.968], [5.006, 1.344, 6.335], [8.449, 9.062, 2.426], [0.645, 7.197, 6.392], [0.87, 2.889, 1.201], [1.888, 10.084, 10.102], [7.678, 5.721, 8.743], [10.359, 4.243, 2.589], [1.839, 4.961, 2.534], [9.883, 4.673, 0.06], [8.091, 0.922, 8.98], [1.703, 10.848, 1.412], [2.35, 4.579, 5.427], [2.063, 1.874, 6.014], [5.851, 10.613, 2.111], [10.128, 6.049, 4.824], [8.16, 0.495, 2.144], [10.554, 9.874, 9.67], [6.196, 6.359, 4.557], [9.641, 8.495, 5.455], [2.472, 1.291, 10.78], [8.081, 3.651, 1.505], [0.454, 9.211, 3.208], [9.468, 6.712, 7.355], [0.67, 3.353, 9.608], [2.787, 8.374, 4.956], [3.921, 9.034, 2.711], [7.243, 3.668, 3.916], [5.449, 4.564, 2.187], [6.859, 7.407, 6.828], [5.453, 8.219, 0.787], [4.045, 1.984, 3.805], [0.411, 8.728, 0.576], [3.213, 3.894, 10.604], [4.952, 4.187, 5.606], [9.698, 2.884, 8.492], [7.5, 2.475, 6.918], [4.569, 2.267, 8.811], [9.226, 1.519, 4.918], [5.364, 8.727, 5.056], [3.137, 0.259, 7.814], [3.956, 10.797, 4.726], [1.127, 10.561, 6.416], [4.012, 10.422, 0.336], [7.464, 3.318, 9.614], [6.824, 5.569, 11.185], [10.399, 10.85, 1.61], [0.717, 3.107, 4.083], [9.128, 7.762, 10.31]], "Si": [[0.639, 9.04, 10.217], [7.335, 10.93, 8.15], [4.703, 0.971, 4.784], [9.238, 4.86, 1.503], [4.61, 0.952, 7.861], [0.705, 3.82, 2.533], [9.05, 9.308, 9.964], [6.687, 3.566, 2.367], [1.393, 3.285, 5.58], [6.611, 0.673, 2.605], [4.005, 3.75, 9.178], [0.479, 9.854, 1.775], [3.95, 9.228, 4.338], [8.117, 2.443, 8.386], [1.726, 0.623, 7.049], [4.816, 9.536, 1.435], [0.06, 2.768, 8.226], [8.843, 10.345, 1.599], [2.543, 11.03, 0.027], [10.35, 7.16, 6.011], [5.602, 7.295, 5.763], [6.847, 4.834, 9.793], [7.918, 6.249, 7.254]], "Sr": [[10.502, 10.612, 4.902], [9.58, 2.185, 0.089], [10.588, 6.003, 9.459], [1.174, 7.013, 3.921], [2.271, 8.563, 7.317], [4.507, 5.927, 0.473]]}}, "run_times": ["melt and quench on the learned potential PET-MAD-S 1.6 (with VASP's single points, to correct its pressure), 6 runs (99 to 104 atoms): 5,470 to 5,700 s each on 4 vCPUs (AMD EPYC).", "r²SCAN+rVV10 relaxation in VASP, 6 runs (99 to 104 atoms): 271 to 753 s each on 16 vCPUs (AMD EPYC, Intel Xeon).", "r²SCAN response to a field in VASP, 4 runs (99 to 104 atoms): 961 to 2,027 s each on 16 vCPUs (AMD EPYC, Intel Xeon).", "r²SCAN+rVV10 force constants in VASP, 4 runs (99 to 104 atoms): 400 to 752 s each on 16 vCPUs (AMD EPYC, Intel Xeon).", "r²SCAN+rVV10 elastic constants in VASP, 6 runs (99 to 104 atoms): 720 to 1,165 s each on 16 vCPUs (AMD EPYC, Intel Xeon).", "HSE06 levels in VASP, 4 runs (99 to 104 atoms): 158 to 287 s each on 16 vCPUs (AMD EPYC, Intel Xeon).", "r²SCAN optical spectrum in VASP, 4 runs (99 to 104 atoms): 430 to 500 s each on 16 vCPUs (Intel Xeon).", "r²SCAN response to a field in VASP (again, by damped steps, as the Born charges had missed their sum rule) (102 atoms): 1,321 s on 16 vCPUs (Intel Xeon)."]}